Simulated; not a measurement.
{"formula": "Ce2Ir3Ge5", "space_group": "Ibam", "property": "relaxed structure and formation energy", "method": {"name": "r²SCAN", "program": "dft", "known_error": "On alloys and other crystals with few anions or none in our tests, it missed measured formation enthalpies by 0.05 eV per atom and volumes by 1.5% on average. Its competing phases and elements may have used any of our builds. Put on one zero, their energies agreed within 0.13 meV per atom in nine of ten, but about one magnetic run in fifty ended in another state."}, "notes": ["A learned potential took the relaxation's first steps, and DFT finished it. No distortion of lower symmetry was looked for, except any that an order of spins or orbitals brings, so the crystal may be unstable against one.", "The values with spin–orbit coupling rest on a further run, with no atom moved and the spins started along c. All the others leave it out.", "The hull is built from a list of measured and predicted phases of these elements, in the same method. Most of those were relaxed by a learned potential and then loosely by DFT, which in a few left the potential's cell as it was.", "In our tests the cohesive energies of 22 transition metals missed by 0.4 eV per atom on average, and a compound carries its elements' errors in proportion.", "The states at the Fermi level are averaged over about 0.1 eV.", "A label such as Ir1 counts that element's sites, in the structure's order.", "The formation energy is relative to fcc Ce, fcc Ir and diamond Ge.", "Our list of phases has no other structure of this formula, so none was compared.", "r²SCAN leaves the 4f electron of trivalent Ce at the Fermi level, which can make an insulator a metal. A partly filled 4f shell has several states in r²SCAN, and a calculation can end in one that is up to 0.1 eV per atom above the lowest.", "r²SCAN can give a metal moments that are too large, or that the real one lacks, and can choose the wrong order.", "The moment on Ce is the spin alone, without the orbital moment, which opposes the spin and is usually larger."], "caution": "Some of these results are doubtful; see the notes after them.", "values": {"formation_energy_eV_per_atom": -0.812, "energy_above_hull_meV_per_atom": 0, "cohesive_energy_eV_per_atom": 5.68, "band_gap_eV": 0.0, "states_at_fermi_level_per_eV_per_atom": 0.59, "unenhanced_sommerfeld_coefficient_mJ_per_K2_per_mol_of_atoms": 1.39, "density_g_per_cm3": 10.94, "volume_Å3_per_atom": 18.52, "magnetic_order": "antiferromagnetic", "kind_of_order_is_decided_in_this_method": false, "net_moment_μB_per_formula_unit": 0.0, "formation_energy_with_spin_orbit_eV_per_atom": -0.803, "band_gap_with_spin_orbit_eV": 0.0, "states_at_fermi_level_with_spin_orbit_per_eV_per_atom": 0.63, "dimensions_of_bonding": 3, "is_polar": false, "nearest_neighbours_Å": {"Ir–Ge": 2.41, "Ce–Ge": 3.0}, "neighbours": {"Ce": "10 Ge at 3.00 to 3.35 Å and 7 Ir at 3.15 to 3.53 Å", "Ir1": "6 Ge (4 at 2.52 and 2 at 2.69 Å), 2 Ir at 3.05 Å and 4 Ce at 3.53 Å", "Ir2": "5 Ge (1 at 2.41, 2 at 2.47 and 2 at 2.53 Å) and 5 Ce at 3.15 to 3.48 Å", "Ge1": "4 Ir at 2.53 Å, 2 Ge at 3.05 Å and 4 Ce at 3.21 Å", "Ge2": "3 Ir (2 at 2.47 and 1 at 2.69 Å), 2 Ge at 2.67 Å and 4 Ce (2 at 3.27 and 2 at 3.35 Å) [3 more Ge at 3.05 to 3.26 Å]", "Ge3": "3 Ir (1 at 2.41 and 2 at 2.52 Å), 2 Ge at 2.67 Å and 4 Ce (1 at 3.00, 1 at 3.25 and 2 at 3.28 Å)"}, "lowest_mixture_of_other_formulas": [{"formula": "CeIrGe3", "space_group": "I4mm", "share_of_atoms": 0.5, "formation_energy_eV_per_atom": -0.73, "structure_is_from": "the Materials Project"}, {"formula": "CeIr2Ge2", "space_group": "P4/nmm", "share_of_atoms": 0.5, "formation_energy_eV_per_atom": -0.858, "structure_is_from": "the Materials Project"}], "energy_above_that_mixture_meV_per_atom": -18}, "structure": {"cell": {"a": 10.221, "b": 11.893, "c": 6.093}, "sites": [["Ce", "8j", 0.2295, 0.3677, 0], ["Ir", "4a", 0, 0, 0.25], ["Ir", "8j", 0.1109, 0.6411, 0], ["Ge", "4b", 0.5, 0, 0.25], ["Ge", "8g", 0, 0.2259, 0.25], ["Ge", "8j", 0.158, 0.1011, 0]], "relaxed_in": "r²SCAN", "before_relaxation": {"source": "a calculated one from the Materials Project", "space_group": "Ibam", "cell": {"a": 10.269, "b": 11.912, "c": 6.095}, "sites": [["Ce", "8j", 0.2271, 0.365, 0], ["Ir", "4a", 0, 0, 0.25], ["Ir", "8j", 0.1096, 0.6417, 0], ["Ge", "4b", 0.5, 0, 0.25], ["Ge", "8g", 0, 0.2224, 0.25], ["Ge", "8j", 0.1609, 0.0987, 0]]}}, "measured": ["The measured magnetic order is antiferromagnetic, down to 1.5 K, by magnetic susceptibility and heat capacity, on a polycrystal (Singh and Ramakrishnan, Physical Review B, 2004).", "The measured Néel temperature is 8.5 K, by magnetic susceptibility and heat capacity, on a polycrystal (Singh and Ramakrishnan, Physical Review B, 2004).", "Another published value of the Néel temperature is 9.5 K, by magnetic susceptibility, on a polycrystal (Hossain et al., Physical Review B, 1999).", "The measured effective moment of the f ion is 2.6 μB, fitted above 100 K, from a Curie–Weiss fit, on a polycrystal (Hossain et al., Physical Review B, 1999).", "A real order can be non-collinear, or repeat over a longer distance than any of the few arrangements that are calculated."], "notes_on_the_results": {"notes": ["The relaxed crystal is itself among the listed phases, one from the Materials Project, and the Materials Project or the COD lists a sample in its space group.", "The magnetic order is undecided, since the lowest states are too close to rank with confidence."]}, "run_times": {"relaxation_and_ground_state": ["r²SCAN single point (20 atoms, 32 k-points, spin-polarised): 43 s on 4 vCPUs (AMD EPYC).", "r²SCAN single point, 15 runs: from 11 s (20 atoms, 144 k-points, light settings) to 95 s (40 atoms, 72 k-points, spin-polarised, light settings) on 16 vCPUs, summing to 11 min.", "r²SCAN relaxation (20 atoms, 96 k-points, spin-polarised, 5 steps): 43 s on 16 vCPUs (AMD EPYC).", "r²SCAN single point with band energies (20 atoms, 288 k-points, bands at 122 k-points, spin-polarised): 2.1 min on 16 vCPUs (AMD EPYC).", "r²SCAN single point with density of states (20 atoms, 45 k-points, 360-point k-mesh for the density of states, spin-polarised): 47 s on 16 vCPUs (AMD EPYC).", "r²SCAN+SOC single point with density of states (20 atoms, 45 k-points, 360-point k-mesh for the density of states): 2.6 min on 16 vCPUs (AMD EPYC).", "Together these used 4.7 vCPU-hours."]}}